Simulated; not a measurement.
{"formula": "TlPSe2S", "space_group": "Immm", "property": "Bader charges", "method": {"name": "r²SCAN+rVV10, with Bader's analysis of the density", "program": "our DFT code", "known_error": "In our tests on over 100 crystals, our DFT code's and VASP's mean charges of an element differed by 0.01 e in the median, and by about 0.3 e at most, in perchlorates, where our DFT code's match a calculation with all the electrons."}, "notes": ["A Bader charge is not an oxidation state: in a salt it's usually smaller, and in an alloy it also counts how the atoms share the space.", "Our own script averages the atoms' charges, and gives any maximum of the density on a bond between two like atoms of a non-metal or metalloid to those atoms.", "The values leave out spin–orbit coupling.", "The remaining notes are on the crystal's structure and ground state.", "The gap in r²SCAN+rVV10 is typically 20 to 30% too narrow, by our tests."], "structure": {"cell": {"a": 7.133, "b": 8.004, "c": 9.205}, "sites": [["Tl", "4g", 0, 0.2636, 0], ["P", "4i", 0, 0, 0.3395], ["Se", "8m", 0.2532, 0, 0.2162], ["S", "4h", 0, 0.1943, 0.5]], "relaxed_in": "r²SCAN+rVV10", "starting_structure": "a calculated one, made by putting other elements into a structure from the Materials Project or the Crystallography Open Database and relaxing it with the learned potential PET-OMat"}, "values": {"mean_charges_e": {"Tl": 0.62, "P": 0.84, "Se": -0.44, "S": -0.59}, "mean_basin_volumes_Å3": {"Tl": 30.0, "P": 13.3, "Se": 31.5, "S": 25.2}}, "ground_state": {"method": "r²SCAN+rVV10", "program": "our DFT code", "energy_above_hull_meV_per_atom": 7, "magnetic_order": "none"}, "run_times": {"this_property": ["Our DFT code, r²SCAN+rVV10 single point with Bader charges (10 atoms, 144 k-points): 23 s on 4 vCPUs (Intel Xeon)."]}}